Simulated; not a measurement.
{"material": "amorphous SiO₂/largely crystalline HfO₂ with an oxide layer of 75% Dy and 25% Zr", "family": "dipole layers between amorphous silica and largely crystalline hafnia", "design": {"dopant": "Dy", "codopant": "Zr", "share": 25}, "added_cations_1e14_per_cm2": {"Dy": 5.44, "Zr": 1.81}, "method": "Learned potentials made this structure. NEP89 quenched the two films, and PET-MAD relaxed them, and then, with every mass set to 25 u, melted the middle of the stack at 5000 K, held it at 3200 K for 4.5 ps, cooled it to 1400 K in 9 ps and then to 100 K, and relaxed it. r²SCAN in our DFT code at 500 eV (PAW, Γ point, dipole correction) then relaxed it for up to 12 steps, towards 0.12 eV/Å. Atoms tagged 0 stayed where the potentials put them, and those tagged 2 moved as one body. The undoped stacks' and crystalline oxides' values were calculated beforehand in our DFT code, with the same PAW files. A threshold shift is the vacuum step of a blank, which is the same stack with a layer of HfO₂, less this stack's. The learned potential is poor for open 4f shells, so it melted Y in place of Dy, and only the DFT relaxation tells the two apart. There Dy is trivalent, with its 4f electrons held in the core, so their levels are left out of the gap.", "check_against_measurements": "This method missed its check: for six elements, differences between mean shifts were 0.32 V off, where 0.25 was allowed and predicting no change gives 0.44. That supports a large change's direction, and not its size. The other quantities are unchecked. Measured with Dy alone, in other stacks: about −0.25 V from a 1 nm cap, of which an unknown share reached the interface (Van Elshocht et al., Journal of Vacuum Science and Technology B 27, 209, 2009). No measured shift was compared for Zr.", "limits": "There is no silicon channel, gate metal or fixed charge, and the layer was put at the interface by hand. The potentials have no explicit long-range electrostatics. PET-MAD's energies favour large dipoles more than r²SCAN's do, so it probably exaggerates differences between layers. The slab's free faces can set its gap. The melt's height is fixed by an assumed volume for each oxide, which the added thickness mostly repeats.", "note": "This is one small glass. Its step scatters from glass to glass by 0.6 to 1.2 V, depending on the layer, so only the mean of many is a prediction. A state's shares are as our DFT code divides it among the atoms, and another division would give other shares.", "caution": "Some of these results are doubtful; see the notes after them.", "zero_of_the_shifts": "The blank only adds HfO₂ to HfO₂, which should shift nothing, yet its vacuum step lies 0.26 ± 0.05 V from that of the stack with no layer, for an unknown cause. So the zero of these shifts is unsure by about that much, and those from the blank were mostly more negative than the measured ones.", "threshold_shift_of_all_cells_V": {"mean": -0.361, "standard_error": 0.074, "cells": 127, "mean_from_the_stack_with_no_layer": -0.1}, "r2SCAN": {"vacuum_step_hafnia_less_silica_eV": -2.126, "slab_gap_eV": 3.994, "highest_filled_state_shares": {"Si": 0.01, "O": 0.95, "Hf": 0.01, "Dy": 0.03, "Zr": 0.0}, "lowest_empty_state_shares": {"Si": 0.0, "O": 0.4, "Hf": 0.6, "Dy": 0.0, "Zr": 0.0}, "threshold_shift_V": 0.194, "largest_force_left_eV_per_angstrom": 0.09, "dopants": {"Dy": {"effective_coordination_number": 5.41, "oxygen_bond_angstrom": 2.25, "share_of_its_oxygens_on_Si": 0.23, "share_of_its_oxygens_on_Hf": 0.64}, "Zr": {"effective_coordination_number": 4.78, "oxygen_bond_angstrom": 2.035, "share_of_its_oxygens_on_Si": 0.3, "share_of_its_oxygens_on_Hf": 0.4}}, "Si_O_Si_bridges": 42, "oxygens_on_one_Si": 12, "O_O_bonds": 0}, "structure_from_the_learned_potentials": {"cell_angstrom": [10.5, 10.5, 29.0], "elements": "Si O O O O Si Si O O O Si O Si O O Si Si O Si Si O O O O O O O Si O O Si O O O O O O O Si O Si Si O O Si O Si O O O O Si O O O O Si O O O Si O O Si O O Si O O Si Si Si O Hf Hf O O O O O O O O Hf O Hf O O O O O Hf O Hf O Hf O O O O O Hf Hf O O Hf Hf O O O O O Hf Hf O O O O Hf Hf O O O O Hf Hf O O O O Hf Hf O O Hf Hf O Hf Hf O O O Hf O O Dy Dy O Dy O Dy O O Dy O O O Dy O O O O Zr Zr O", "tags": "000001011011011100101010101100101100001101100101011011011110000110100100221222121111112221212121122121112212111222111122122112111222222112212211111111111111111111111", "positions_angstrom": [[2.89, 8.423, 5.75], [7.888, 6.806, 6.098], [8.286, 2.009, 7.076], [9.665, 8.575, 5.602], [4.387, 8.602, 5.174], [8.905, 0.14, 12.252], [6.776, 9.222, 8.631], [4.32, 3.61, 9.706], [0.582, 5.097, 13.282], [8.072, 8.752, 7.767], [0.055, 9.534, 19.748], [9.008, 3.261, 9.822], [1.938, 3.24, 6.817], [7.071, 10.425, 9.629], [0.546, 6.811, 15.067], [9.112, 4.912, 9.718], [1.843, 8.073, 8.291], [3.144, 2.26, 6.337], [8.059, 8.007, 12.95], [1.388, 6.0, 6.291], [6.148, 2.109, 10.499], [4.971, 0.527, 5.584], [0.842, 7.545, 12.291], [1.742, 9.541, 5.392], [7.532, 8.728, 14.253], [8.966, 5.626, 8.286], [9.062, 6.783, 13.307], [0.167, 6.642, 13.429], [0.643, 9.047, 7.749], [0.4, 2.81, 6.512], [10.123, 2.053, 10.026], [2.182, 4.626, 6.054], [3.452, 7.825, 12.429], [8.921, 9.046, 12.007], [7.006, 9.18, 5.339], [5.868, 2.868, 6.029], [1.496, 6.551, 7.823], [10.315, 5.756, 5.994], [2.083, 8.308, 11.603], [6.474, 7.864, 9.542], [8.16, 8.385, 6.173], [6.387, 0.599, 10.939], [5.056, 10.354, 11.405], [10.125, 0.452, 6.122], [8.85, 5.644, 6.662], [9.728, 0.925, 11.103], [0.329, 9.528, 6.212], [2.051, 8.206, 9.939], [4.987, 1.571, 8.088], [7.372, 0.64, 12.205], [0.196, 5.148, 10.011], [9.874, 1.693, 7.094], [3.475, 0.949, 13.991], [5.248, 5.827, 10.709], [2.157, 7.042, 5.314], [7.939, 5.678, 10.557], [6.62, 6.681, 10.66], [2.612, 5.04, 10.644], [6.789, 7.417, 12.113], [5.635, 9.435, 7.504], [4.702, 1.822, 6.495], [6.578, 3.609, 8.39], [3.113, 8.473, 7.366], [1.5, 4.156, 9.871], [0.984, 2.756, 10.577], [1.97, 3.516, 8.401], [4.168, 4.621, 10.982], [10.328, 1.296, 8.578], [8.047, 4.34, 6.198], [5.491, 2.703, 9.164], [7.188, 3.207, 6.92], [5.518, 9.542, 5.891], [3.506, 2.113, 21.998], [0.006, 0.642, 23.391], [9.045, 7.402, 18.372], [7.002, 2.112, 22.003], [5.251, 4.6, 23.768], [5.257, 7.041, 23.819], [4.988, 8.625, 19.927], [5.258, 9.849, 23.764], [3.831, 3.633, 18.143], [6.838, 3.696, 17.905], [9.181, 8.69, 20.184], [1.392, 7.909, 16.672], [1.756, 1.293, 16.228], [10.457, 4.693, 19.538], [0.003, 4.64, 21.811], [0.0, 7.364, 22.006], [0.011, 9.891, 21.807], [5.516, 10.335, 17.686], [1.758, 9.846, 23.762], [4.328, 7.338, 18.183], [3.503, 4.641, 21.812], [3.649, 4.731, 19.754], [0.004, 2.115, 22.005], [5.271, 2.046, 18.311], [0.113, 8.79, 18.146], [3.504, 7.361, 22.008], [8.752, 4.6, 23.767], [2.896, 6.407, 19.169], [7.008, 7.359, 22.0], [0.39, 4.468, 15.14], [6.967, 4.628, 19.677], [8.577, 5.889, 19.619], [1.758, 1.788, 23.814], [3.507, 0.642, 23.389], [3.441, 10.081, 19.652], [8.75, 7.044, 23.826], [5.601, 7.139, 16.599], [6.909, 2.586, 14.403], [8.828, 3.382, 20.048], [3.51, 9.886, 21.808], [7.004, 5.894, 23.395], [8.752, 3.23, 22.293], [5.337, 3.423, 20.2], [3.042, 6.85, 16.503], [5.347, 5.039, 14.913], [2.084, 4.085, 16.021], [7.003, 0.644, 23.394], [8.754, 8.48, 22.291], [3.072, 8.976, 17.92], [1.752, 4.596, 23.767], [8.758, 9.853, 23.759], [0.221, 6.122, 18.162], [9.077, 1.872, 18.462], [1.753, 8.477, 22.291], [4.722, 2.001, 16.367], [8.955, 4.111, 15.645], [0.083, 3.263, 18.055], [5.252, 1.793, 23.821], [5.253, 3.232, 22.293], [5.257, 8.478, 22.292], [1.748, 7.038, 23.82], [7.005, 9.89, 21.81], [10.499, 5.892, 23.396], [8.707, 2.164, 14.911], [1.77, 3.814, 20.05], [1.755, 3.23, 22.291], [3.501, 5.892, 23.398], [1.775, 9.302, 15.381], [8.752, 1.792, 23.82], [7.005, 4.637, 21.812], [6.602, 10.012, 19.579], [5.044, 0.755, 20.06], [0.182, 2.641, 14.4], [7.064, 5.155, 16.178], [6.827, 8.904, 16.225], [8.721, 1.226, 16.625], [4.254, 6.834, 14.721], [1.61, 9.164, 20.196], [3.641, 0.059, 16.284], [3.145, 1.177, 18.48], [7.269, 1.319, 19.059], [1.213, 0.683, 14.163], [8.275, 6.951, 16.635], [10.238, 0.574, 19.343], [2.066, 9.859, 12.202], [4.825, 2.993, 14.308], [5.471, 5.898, 19.248], [4.296, 3.978, 12.427], [7.521, 8.801, 18.303], [9.459, 0.524, 13.721], [4.039, 9.796, 12.984], [2.062, 2.742, 17.49], [4.747, 9.079, 14.778]]}, "structure_after_r2SCAN": {"cell_angstrom": [10.5, 10.5, 29.0], "elements": "Si O O O O Si Si O O O Si O Si O O Si Si O Si Si O O O O O O O Si O O Si O O O O O O O Si O Si Si O O Si O Si O O O O Si O O O O Si O O O Si O O Si O O Si O O Si Si Si O Hf Hf O O O O O O O O Hf O Hf O O O O O Hf O Hf O Hf O O O O O Hf Hf O O Hf Hf O O O O O Hf Hf O O O O Hf Hf O O O O Hf Hf O O O O Hf Hf O O Hf Hf O Hf Hf O O O Hf O O Dy Dy O Dy O Dy O O Dy O O O Dy O O O O Zr Zr O", "tags": "000001011011011100101010101100101100001101100101011011011110000110100100221222121111112221212121122121112212111222111122122112111222222112212211111111111111111111111", "positions_angstrom": [[2.89, 8.423, 5.75], [7.888, 6.806, 6.098], [8.286, 2.009, 7.076], [9.665, 8.575, 5.602], [4.387, 8.602, 5.174], [9.011, 0.002, 12.079], [6.776, 9.222, 8.631], [4.296, 3.588, 9.715], [0.614, 5.057, 12.889], [8.072, 8.752, 7.767], [0.232, 9.383, 19.318], [9.022, 3.245, 9.854], [1.938, 3.24, 6.817], [7.17, 10.496, 9.515], [0.656, 6.631, 14.808], [9.104, 4.898, 9.708], [1.843, 8.073, 8.291], [3.144, 2.26, 6.337], [8.097, 7.97, 12.757], [1.388, 6.0, 6.291], [6.11, 2.109, 10.522], [4.971, 0.527, 5.584], [0.808, 7.622, 12.187], [1.742, 9.541, 5.392], [7.731, 8.866, 13.995], [8.966, 5.626, 8.286], [9.073, 6.733, 13.137], [0.182, 6.567, 13.214], [0.643, 9.047, 7.749], [0.4, 2.81, 6.512], [10.174, 2.058, 10.01], [2.182, 4.626, 6.054], [3.468, 7.663, 12.288], [8.85, 8.945, 11.66], [7.006, 9.18, 5.339], [5.868, 2.868, 6.029], [1.496, 6.551, 7.823], [10.315, 5.756, 5.994], [2.125, 8.237, 11.513], [6.488, 7.909, 9.576], [8.16, 8.385, 6.173], [6.512, 0.606, 10.858], [5.279, 10.197, 11.288], [10.125, 0.452, 6.122], [8.85, 5.644, 6.662], [9.882, 0.85, 11.027], [0.329, 9.528, 6.212], [2.094, 8.163, 9.887], [4.987, 1.571, 8.088], [7.544, 0.706, 12.096], [0.179, 5.159, 9.987], [9.874, 1.693, 7.094], [3.68, 0.794, 13.735], [5.232, 5.843, 10.558], [2.157, 7.042, 5.314], [7.92, 5.665, 10.535], [6.607, 6.665, 10.613], [2.599, 5.125, 10.538], [6.728, 7.323, 12.12], [5.635, 9.435, 7.504], [4.702, 1.822, 6.495], [6.578, 3.609, 8.39], [3.113, 8.473, 7.366], [1.487, 4.188, 9.839], [1.016, 2.787, 10.569], [1.97, 3.516, 8.401], [4.129, 4.692, 10.902], [10.328, 1.296, 8.578], [8.047, 4.34, 6.198], [5.482, 2.703, 9.161], [7.188, 3.207, 6.92], [5.518, 9.542, 5.891], [3.695, 1.954, 21.578], [0.194, 0.483, 22.971], [9.214, 7.236, 17.942], [7.19, 1.953, 21.582], [5.44, 4.441, 23.347], [5.446, 6.882, 23.398], [5.181, 8.45, 19.549], [5.446, 9.69, 23.344], [4.027, 3.464, 17.728], [7.066, 3.532, 17.512], [9.378, 8.529, 19.775], [1.587, 7.75, 16.337], [1.89, 1.126, 15.898], [10.649, 4.556, 19.13], [0.192, 4.481, 21.39], [0.189, 7.205, 21.585], [0.2, 9.732, 21.386], [5.642, 10.11, 17.366], [1.947, 9.687, 23.341], [4.489, 7.136, 17.8], [3.692, 4.482, 21.392], [3.837, 4.551, 19.342], [0.192, 1.956, 21.584], [5.473, 1.879, 17.948], [0.273, 8.659, 17.731], [3.693, 7.202, 21.588], [8.94, 4.441, 23.346], [3.049, 6.213, 18.79], [7.197, 7.2, 21.579], [0.64, 4.272, 14.703], [7.155, 4.491, 19.264], [8.761, 5.737, 19.207], [1.947, 1.629, 23.394], [3.695, 0.483, 22.969], [3.651, 9.909, 19.249], [8.939, 6.885, 23.405], [5.739, 6.916, 16.24], [7.139, 2.798, 14.201], [9.012, 3.234, 19.646], [3.699, 9.727, 21.387], [7.193, 5.735, 22.974], [8.941, 3.071, 21.873], [5.538, 3.252, 19.782], [3.185, 6.623, 16.152], [5.408, 4.815, 14.751], [2.342, 3.824, 15.558], [7.192, 0.485, 22.973], [8.942, 8.321, 21.87], [3.24, 8.783, 17.538], [1.94, 4.437, 23.346], [8.947, 9.694, 23.338], [0.427, 6.002, 17.792], [9.259, 1.747, 18.074], [1.942, 8.318, 21.87], [4.977, 1.791, 16.01], [9.284, 3.94, 15.342], [0.271, 3.139, 17.656], [5.44, 1.634, 23.4], [5.442, 3.073, 21.872], [5.446, 8.319, 21.871], [1.936, 6.88, 23.4], [7.193, 9.731, 21.389], [10.688, 5.733, 22.976], [8.904, 2.062, 14.527], [1.959, 3.626, 19.632], [1.944, 3.071, 21.87], [3.69, 5.733, 22.977], [1.983, 9.123, 15.021], [8.941, 1.634, 23.4], [7.194, 4.478, 21.391], [6.796, 9.842, 19.197], [5.243, 0.596, 19.689], [0.354, 2.493, 13.899], [7.298, 4.876, 15.713], [6.899, 8.684, 15.91], [8.927, 1.158, 16.235], [4.362, 6.57, 14.365], [1.79, 9.018, 19.773], [3.793, -0.102, 15.961], [3.34, 1.01, 18.086], [7.46, 1.133, 18.633], [1.378, 0.508, 13.845], [8.394, 6.759, 16.248], [10.412, 0.43, 18.938], [2.223, 9.797, 12.022], [4.978, 2.859, 14.038], [5.634, 5.731, 18.879], [4.226, 4.189, 12.402], [7.711, 8.638, 17.931], [9.637, 0.269, 13.537], [4.201, 9.61, 12.8], [2.244, 2.587, 17.129], [4.901, 8.866, 14.539]]}, "notes_on_the_results": {"known_limit": "Where our DFT code holds a lanthanide's 4f shell in the core, it uses pslibrary's PAW files with an added f projector. That projector was set by agreement with VASP, so a repeat in VASP isn't wholly independent. "}, "run_times": ["melt and quench of 2 cells with the learned potential PET-MAD, 64 runs (165 atoms): 3,005 to 5,240 s each on 4 vCPUs (AMD EPYC).", "r²SCAN relaxation in our DFT code, 128 runs (165 atoms): 149 to 958 s each on 16 vCPUs (AMD EPYC, Intel Xeon).", "HSE06 single point in our DFT code, 4 runs (165 atoms): 611 to 1,019 s each on 16 vCPUs (AMD EPYC, Intel Xeon)."]}